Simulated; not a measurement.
{"material": "amorphous Si₅₇Al₁₈B₁₈P₇ oxide", "family": "silicate glasses and oxynitrides", "design": {"base": "Si", "second": "Al", "second_percent": 18, "third": "B", "third_percent": 18, "fourth": "P", "fourth_percent": 7, "nitrogen": 0}, "nominal_atomic_percent": {"Al": 6.3, "B": 6.3, "O": 64.97, "P": 2.45, "Si": 19.96}, "method": "One cell of this glass, which learned potentials quenched from the melt and DFT then relaxed. One cell's values scatter about the glass's. Springs kept the hot anions from pairing. So fast a quench leaves more disorder than a real glass has, and the composition may really crystallise or unmix. VASP then calculated the cells in r²SCAN+rVV10 at one k-point, without spin. A cell counts as relaxed if no force is over 0.15 eV/Å. A learned potential proposes how the ions follow a strain or a field, and directions in which it slides are pinned. That can leave one cell's modulus a fifth too high. The moduli are Voigt's averages, an upper bound. Neighbours are counted within 1.32 times the cation's usual distance to its three nearest anions, and their means are over the cations. The mean bond length averages each kind of bond's median. The formation energy is from the elements' crystals and molecules, whose runs had their own cutoff and k-meshes, with no correction. The electrons' responses are plain r²SCAN's. The spectrum is of independent electrons on a finer mesh, with the empty bands raised by HSE06's shift. Tauc's line is fitted where α is 30,000 to 200,000 per cm, and no gap is given where it ends well below the cells' lowest transitions. The index is at 633 nm, from ε∞ in a finite field, with that spectrum's dispersion.", "check_against_measurements": {"summary": "Against measurements on dense films and bulk glasses of oxides and oxynitrides, this method's mean error, and its root-mean-square error in a change, were: density 1% low and 5% (45 cases); Young's modulus 18% low and 21% (29 cases); index 1% high and 3% (34 cases); dielectric constant κ 3% low and 37% (76 cases); Tauc gap 13% low and 23% (31 cases, and 1 with no value). Over amorphous materials of all sorts, they were 1% high and 2% for 50 bond lengths, and 1% high and 13% for 53 coordination numbers. No formation energy or thermal conductivity was compared.", "properties": {"density": {"bar": "met", "least_change_taken_as_resolved": "12%"}, "Young's modulus": {"bar": "missed, with an error in a change of 21% (23% among films), against a bar of 11% and 64% for predicting no change", "least_change_taken_as_resolved": "26%"}, "refractive index": {"bar": "missed, with an error in a change of 4.1% among films, against a bar of 3.5% and 19% for predicting no change", "least_change_taken_as_resolved": "7%"}, "dielectric constant κ": {"bar": "missed, with an error in a change of 37% (45% among films), against a bar of 15% and 90% for predicting no change", "least_change_taken_as_resolved": "57%"}, "Tauc gap": {"bar": "missed, with an error in a change of 23%, against a bar of 9% and 39% for predicting no change", "least_change_taken_as_resolved": "26%"}, "mean bond length": {"bar": "missed, with an error in a change of 2.7% among films, against a bar of 2% and 22% for predicting no change", "least_change_taken_as_resolved": "4%"}, "mean coordination number": {"bar": "missed, with an error in a change of 13% (15% among films), against a bar of 10% and 69% for predicting no change", "least_change_taken_as_resolved": "17%"}}}, "atoms_in_the_cell": {"Al": 7, "B": 7, "O": 66, "P": 2, "Si": 20}, "density_g_per_cm3": 2.267, "youngs_modulus_gpa": 57.412, "mean_coordination": 3.806, "mean_bond_length_angstrom": 1.604, "formation_energy_ev_per_atom": -2.885, "bulk_modulus_gpa": 34.575, "shear_modulus_gpa": 23.467, "failures": [], "structure_from_the_learned_potential": {"cubic_cell_side_angstrom": 11.264, "positions_angstrom": {"Al": [[8.008, 0.834, 5.36], [10.104, 1.21, 7.308], [5.754, 7.938, 0.335], [6.126, 10.123, 6.088], [6.065, 8.199, 8.398], [0.73, 0.824, 2.653], [3.18, 3.034, 3.32]], "B": [[3.714, 10.411, 4.137], [2.997, 5.003, 1.276], [5.311, 9.181, 2.652], [8.124, 8.585, 10.394], [1.143, 8.827, 7.107], [4.026, 3.196, 11.011], [8.939, 10.045, 6.093]], "O": [[6.14, 0.68, 5.666], [2.477, 3.646, 7.968], [4.862, 10.252, 3.381], [6.636, 6.772, 7.533], [1.244, 11.065, 1.34], [3.741, 0.088, 5.135], [10.552, 5.138, 9.852], [9.331, 0.26, 0.052], [2.282, 1.208, 8.81], [0.239, 2.215, 7.433], [1.096, 9.729, 6.127], [4.867, 0.831, 9.408], [0.231, 7.861, 7.35], [5.18, 7.847, 3.244], [9.618, 11.237, 6.068], [6.515, 2.629, 8.191], [3.452, 7.016, 4.843], [0.853, 3.084, 9.944], [7.275, 1.501, 10.374], [2.562, 6.396, 7.224], [2.256, 6.914, 9.644], [3.175, 4.555, 2.534], [3.323, 2.018, 11.122], [9.366, 6.604, 8.013], [3.03, 4.409, 5.508], [1.639, 8.598, 0.362], [6.239, 9.746, 7.717], [4.638, 2.386, 4.02], [10.469, 1.516, 2.297], [4.206, 2.26, 6.565], [8.132, 2.24, 1.453], [9.947, 6.85, 5.396], [0.161, 10.224, 10.297], [2.829, 10.677, 10.559], [9.212, 8.936, 6.78], [6.735, 8.376, 10.081], [8.284, 1.615, 3.927], [5.165, 8.691, 5.567], [6.481, 6.452, 0.824], [2.327, 6.184, 1.028], [8.852, 9.495, 9.743], [2.653, 9.602, 3.957], [11.185, 4.236, 0.983], [5.768, 6.257, 5.127], [1.061, 6.003, 5.042], [5.888, 9.247, 1.483], [9.561, 3.786, 3.123], [3.519, 4.368, 0.185], [5.235, 3.234, 10.371], [8.868, 4.021, 8.213], [2.299, 8.777, 7.896], [4.803, 4.83, 7.258], [7.968, 5.619, 10.06], [7.149, 4.37, 6.32], [0.383, 11.008, 3.99], [7.767, 10.193, 5.355], [8.643, 7.777, 0.086], [4.122, 7.802, 11.196], [1.929, 1.965, 3.15], [8.902, 5.451, 1.268], [9.847, 0.385, 8.754], [10.806, 6.077, 2.933], [0.381, 8.331, 4.008], [4.374, 7.632, 8.491], [9.6, 2.81, 10.633], [8.546, 2.036, 6.671]], "P": [[4.923, 7.474, 4.705], [2.905, 7.42, 8.355]], "Si": [[9.909, 10.72, 10.038], [9.142, 2.239, 2.746], [9.978, 7.525, 6.87], [1.093, 9.715, 4.481], [7.737, 3.275, 7.37], [11.147, 6.832, 4.287], [7.966, 6.274, 0.294], [8.6, 1.704, 0.018], [6.118, 5.574, 6.64], [3.663, 3.729, 6.893], [9.186, 5.369, 9.036], [10.147, 4.865, 2.09], [1.39, 2.526, 8.513], [4.7, 1.41, 5.273], [2.507, 5.939, 5.637], [10.885, 3.785, 10.71], [2.607, 7.382, 11.257], [1.44, 10.189, 0.056], [5.981, 2.01, 9.597], [3.333, 0.826, 9.985]]}}, "structure_relaxed_by_dft": {"cubic_cell_side_angstrom": 11.251, "positions_angstrom": {"Al": [[8.001, 0.815, 5.358], [10.089, 1.215, 7.286], [5.738, 7.918, 0.325], [6.111, 10.116, 6.103], [6.065, 8.18, 8.393], [0.742, 0.836, 2.646], [3.168, 3.059, 3.365]], "B": [[3.704, 10.402, 4.121], [2.97, 5.002, 1.296], [5.31, 9.174, 2.63], [8.126, 8.551, 10.382], [1.16, 8.824, 7.103], [4.002, 3.204, 10.977], [8.932, 10.02, 6.099]], "O": [[6.14, 0.682, 5.665], [2.478, 3.648, 7.968], [4.838, 10.244, 3.343], [6.658, 6.768, 7.52], [1.244, 11.052, 1.34], [3.748, 0.086, 5.129], [10.552, 5.124, 9.855], [9.28, 0.254, 0.045], [2.279, 1.195, 8.779], [0.234, 2.224, 7.423], [1.12, 9.739, 6.133], [4.865, 0.833, 9.374], [0.242, 7.856, 7.329], [5.178, 7.842, 3.237], [9.616, 11.211, 6.068], [6.514, 2.628, 8.15], [3.455, 7.005, 4.837], [0.864, 3.064, 9.943], [7.249, 1.549, 10.366], [2.564, 6.386, 7.206], [2.266, 6.885, 9.625], [3.134, 4.568, 2.565], [3.311, 2.016, 11.088], [9.364, 6.6, 8.036], [3.019, 4.385, 5.491], [1.602, 8.586, 0.327], [6.23, 9.735, 7.729], [4.637, 2.402, 4.031], [10.472, 1.53, 2.266], [4.205, 2.253, 6.577], [8.124, 2.257, 1.46], [9.924, 6.819, 5.41], [0.157, 10.252, 10.267], [2.827, 10.656, 10.54], [9.196, 8.912, 6.787], [6.733, 8.342, 10.069], [8.302, 1.579, 3.918], [5.147, 8.7, 5.551], [6.458, 6.431, 0.819], [2.292, 6.177, 1.026], [8.855, 9.464, 9.732], [2.638, 9.592, 3.95], [11.18, 4.227, 1.001], [5.771, 6.271, 5.118], [1.058, 5.999, 5.029], [5.908, 9.227, 1.466], [9.565, 3.777, 3.147], [3.511, 4.361, 0.217], [5.191, 3.259, 10.291], [8.874, 4.013, 8.188], [2.316, 8.756, 7.898], [4.804, 4.836, 7.232], [7.955, 5.573, 10.053], [7.153, 4.369, 6.286], [0.378, 11.017, 3.986], [7.75, 10.173, 5.367], [8.642, 7.73, 0.082], [4.1, 7.799, 11.196], [1.945, 1.959, 3.167], [8.875, 5.411, 1.278], [9.805, 0.4, 8.734], [10.772, 6.09, 2.929], [0.355, 8.335, 4.046], [4.385, 7.592, 8.467], [9.596, 2.804, 10.627], [8.542, 2.032, 6.642]], "P": [[4.917, 7.478, 4.695], [2.918, 7.395, 8.342]], "Si": [[9.879, 10.715, 10.015], [9.144, 2.236, 2.745], [9.968, 7.507, 6.88], [1.083, 9.723, 4.486], [7.741, 3.274, 7.339], [11.119, 6.827, 4.294], [7.944, 6.235, 0.299], [8.577, 1.713, 0.021], [6.127, 5.577, 6.623], [3.663, 3.727, 6.889], [9.184, 5.349, 9.037], [10.133, 4.857, 2.1], [1.392, 2.52, 8.502], [4.699, 1.413, 5.279], [2.505, 5.925, 5.62], [10.887, 3.771, 10.713], [2.584, 7.372, 11.241], [1.431, 10.184, 0.044], [5.964, 2.028, 9.557], [3.331, 0.817, 9.958]]}}, "run_times": ["melt and quench on the learned potential PET-MAD-S 1.6 (with VASP's single points, to correct its pressure), 6 runs (97 to 103 atoms): 5,346 to 6,908 s each on 4 vCPUs (AMD EPYC).", "r²SCAN+rVV10 relaxation in VASP, 6 runs (97 to 103 atoms): 314 to 917 s each on 16 vCPUs (AMD EPYC).", "r²SCAN response to a field in VASP, 4 runs (97 to 103 atoms): 1,144 to 1,418 s each on 16 vCPUs (AMD EPYC).", "r²SCAN response to a field in VASP (again, by damped steps, as the Born charges had missed their sum rule), 4 runs (97 to 103 atoms): 1,527 to 3,704 s each on 16 vCPUs (AMD EPYC).", "r²SCAN+rVV10 force constants in VASP, 4 runs (97 to 103 atoms): 449 to 873 s each on 16 vCPUs (AMD EPYC).", "r²SCAN+rVV10 elastic constants in VASP, 6 runs (97 to 103 atoms): 696 to 1,535 s each on 16 vCPUs (AMD EPYC, Intel Xeon).", "HSE06 levels in VASP, 4 runs (97 to 103 atoms): 148 to 195 s each on 16 vCPUs (AMD EPYC, Intel Xeon).", "r²SCAN optical spectrum in VASP, 4 runs (97 to 103 atoms): 435 to 654 s each on 16 vCPUs (AMD EPYC, Intel Xeon)."]}